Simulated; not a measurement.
{"property": "formation energy and charge levels of a defect in a 2D semiconductor or insulator", "host": "monolayer InSe (GaSe type)", "formula": "InSe", "defect": "As on a site of In beside an adatom of H", "symbol": "As_In–H_ad", "series": ["Atoms on a site of In, beside an adatom of H, in monolayer InSe, with what is put in changing", "Monolayers with As on the site of a cation beside H as an adatom, with the host changing"], "method": "Plane-wave PAW DFT in our DFT code, on a free-standing monolayer that repeats only in its plane, with no symmetry and no vibrations. r²SCAN+rVV10 made 108 rough relaxations in a cell of 36 sites at one k-point, from different sites, remade bonds, random moves and net spins, and from the lowest neutral shapes among 120 relaxations in a learned potential. The search had no starts from the learned potential PET-MAD. In 3,051 other cases its starts gave a neutral form over 0.1 eV (4% of a typical gap) below the other first starts' in 1.0%, and such a form of another defect in 2.4%. That test covered only neutral states. r²SCAN+rVV10 relaxed the lowest few at each charge in the main cell of 144 sites at Γ, and HSE06, which has no dispersion here, relaxed the lowest few of those, and each charge's shape at the next. r²SCAN+rVV10 also tried HSE06's lowest. rev-vdW-DF2 relaxed only r²SCAN+rVV10's lowest, or failing that HSE06's. Each of these three functionals has its own lattice, which is held. Forces were brought under 0.025 eV/Å. The charges from −2 to +2 were tried. The screened hybrid is a single point on HSE06's structure. It is r²SCAN with a share of exact exchange that follows the sheet's calculated screening, from 14% at short range to 100% at long range. Spin–orbit coupling is only in the values that name it, which are single points with any moment along the normal. Each listed charge's lowest state in the main cell was tested by our DFT code's search for lower electronic states. A charged cell is corrected to a lone defect by our own form of the dielectric-slab correction (after Komsa and others, Phys. Rev. X 4, 031044), with r²SCAN+rVV10's static polarisabilities and the far atoms' potentials.", "lab_check_and_known_error": "This kind missed its lab check for levels, sites and ionisation energies, and passed it for the type of doping. The levels were measured by tunnelling in Mo and W dichalcogenides on substrates, while these sheets are free, and are themselves uncertain by 0.1 to 0.35 eV. With spin–orbit shifts added, HSE06's one-electron levels missed 21 measured depths by 0.30 eV on average (14% of the gap, against a mark of 10%), mostly by being shallower, and ordered 87% of clearly different pairs rightly. Its charge transition levels missed 12 by 0.29 eV (15%), the screened hybrid's by 0.27 (14%), and both ordered only 55% rightly. HSE06 had the measured type of doping in 24 of 26 cases, and the site, shape or spin in 10 of 14, some of them measured on thicker crystals, and two hosts' ionisation energies missed by 3% on average. Before doubtful measurements were set aside those were 25 of 29, 10 of 15 and, for three hosts, 6%. No formation energy was checked against a measurement. In r²SCAN+rVV10, and mostly in Mo and W dichalcogenides, a cell about twice as large moved formation energies and levels by 0.02 eV on average (under 1% of the mean energy or gap), though a shallow carrier's can move by 0.2. In that functional VASP repeated 49 formation energies to 0.02 eV on average (0.7% of their mean size), and 99 levels to under 0.01 eV (0.3% of the gap). In 59 cases from across this kind, a search with three times the starts found an HSE06 state that was over 0.1 eV lower (4% of a typical gap) at 10 of 195 charges, by up to 0.85 eV, though at none in a Mo or W dichalcogenide.", "definitions": "A defect counts as named while its guests stay near their sites and no other atom leaves its own by most of a bond. Other defects of the same atoms, such as swaps, weren't searched in full. Charge transition levels are thermodynamic, between the lowest shapes and spins found at each charge, and include the weakly screened energy of charging a sheet in vacuum. Of the band gaps, only the screened hybrid's and G₀W₀'s have that energy too, so a level just beyond another method's edge (a negative depth) can be inside a free sheet's gap. The screened hybrid's depths can be a few tenths of an eV too large, as its gap is mostly wider than G₀W₀'s and lacks spin–orbit coupling. A substrate or a dielectric would narrow the gap, and make donors and acceptors shallower. A carrier spreads over the cell if its mean weight on the outer half of the atoms is over 60% of that on all. A charge that is only such a carrier isn't counted, and a method that doesn't hold a charge has no value for its levels. A defect that is positive at mid-gap acts as a donor, and one that is negative as an acceptor, while a neutral one may still be a deep trap. There two charges are given where a level lies within 0.1 eV, and a neutral defect's spread carrier counts as given up. The screening length is 2π times the in-plane polarisability. One-electron levels are Kohn–Sham eigenvalues above that method's valence band, aligned by the far atoms with no charge correction. They're among the ten bands on either side of the last filled one, less those that spread over the cell. Without spin or spin–orbit coupling each holds two electrons. HSE06's solid reservoirs have r²SCAN+rVV10's cells, which are scaled to its own minimum unless they hold layers, chains or molecules. In a limit that is rich in one of the host's elements, the monolayer sets the other's, and no further compound is considered. A method in which the monolayer is unstable against its elements has no such limits. Heights count from the bent sheet, and nearest atoms are in Å from the defect's middle, with z along the normal. Moments are Hirshfeld's. A small v is a vacancy.", "notes": ["In HSE06 and r²SCAN+rVV10 neutral As_In–H_ad is metastable, since the same atoms are lower as another defect, which is described at the end. No barrier between them was calculated, and no other neutral value is of that form.", "In r²SCAN+rVV10 the level to the charge +2 lies well inside the valence band, and isn't listed.", "In r²SCAN+rVV10 the level to the charge -2 lies well inside the conduction band, and isn't listed."], "host_values": {"lattice_constants_Å": {"HSE06": [4.039], "r²SCAN+rVV10": [4.007], "rev-vdW-DF2": [4.049]}, "bonds_in_HSE06_Å": {"In–Se": [2.65], "In–In": [2.8]}, "band_gap_eV": {"HSE06": 2.27, "screened hybrid": 3.18, "r²SCAN+rVV10": 2.07, "rev-vdW-DF2": 1.46, "r²SCAN+rVV10 with spin–orbit coupling": 2.05, "G₀W₀ from r²SCAN, on HSE06's structure": 3.02}, "valence_band_from_the_vacuum_eV": {"HSE06": -6.43, "screened hybrid": -6.95, "r²SCAN+rVV10": -6.27, "rev-vdW-DF2": -6.16, "r²SCAN+rVV10 with spin–orbit coupling": -6.24}, "static_screening_length_in_r²SCAN+rVV10_Å": 40.1, "carriers_trapped_by_the_perfect_sheet": {"about": "In the same cells and methods, the sheet with no defect was searched for a pair of holes or of electrons that traps itself, from joined atoms and broken bonds, and in HSE06 for a single carrier, from a few distortions. A positive depth means that they are lower trapped than in the band, and a negative one that the state is metastable. No barrier to trapping was calculated, and none of this was checked against a measurement.", "states": [{"carriers": "a hole", "structure_in_HSE06": "No bond is made or broken. The largest moment is 0.09 μB, on Se.", "transition": "(+1/0)", "above_the_valence_band_eV": {"HSE06": -0.24, "screened hybrid": 0.2}}, {"carriers": "two holes", "structure_in_HSE06": "One In lies 1.09 Å outwards from a site of In, with 3 Se at 2.52 Å. One In lies 1.09 Å outwards from a site of In, with 3 Se at 2.52 Å. Those two sites are 2.80 Å apart, one above the other.", "transition": "(+2/0)", "above_the_valence_band_eV": {"HSE06": -0.41, "screened hybrid": -0.05, "r²SCAN+rVV10": -0.74}}]}, "formation_energy_eV_per_formula_unit": {"HSE06": -1.29, "r²SCAN+rVV10": -1.2, "rev-vdW-DF2": -0.89}}, "formation_energy_when_neutral_eV": {"caution": "Some of these results are doubtful; see the notes after them.", "from solid As (R-3m), H₂ gas and solid In (I4/mmm)": {"HSE06": 2.75, "r²SCAN+rVV10": 2.79, "rev-vdW-DF2": 2.51}, "on the two limits": "They are lower bounds, since a guest's own compounds with the host's elements may form first, which can raise them by several eV.", "In-rich, with As from solid As (R-3m) and H from H₂ gas": {"HSE06": 2.75, "r²SCAN+rVV10": 2.79, "rev-vdW-DF2": 2.51}, "Se-rich, with As from solid As (R-3m) and H from H₂ gas": {"HSE06": 1.46, "r²SCAN+rVV10": 1.59, "rev-vdW-DF2": 1.63}, "notes_on_the_results": {"caution": ["At the charge 0 the same atoms were 0.2 eV lower as another defect, in HSE06, which isn't counted."]}}, "energy_to_part_it_into_its_two_neutral_defects_eV": {"HSE06": 1.22, "r²SCAN+rVV10": 1.26, "rev-vdW-DF2": 0.85}, "charge_with_the_Fermi_level_at_mid_gap": {"HSE06": "+1", "screened hybrid": "+1", "r²SCAN+rVV10": "+1", "rev-vdW-DF2": "+1"}, "charges_stable_within_the_gap": {"HSE06": [1, 0, -1], "screened hybrid": [1, 0, -1]}, "charge_transition_levels": [{"transition": "(+1/0)", "caution": "Some of these results are doubtful; see the notes after them.", "from_the_vacuum_eV": {"HSE06": -4.94, "screened hybrid": -5.07, "r²SCAN+rVV10": -5.06, "rev-vdW-DF2": -5.05, "r²SCAN+rVV10 with spin–orbit coupling": -5.05}, "above_the_valence_band_eV": {"HSE06": 1.5, "screened hybrid": 1.87, "r²SCAN+rVV10": 1.21, "rev-vdW-DF2": 1.1, "r²SCAN+rVV10 with spin–orbit coupling": 1.19}, "below_the_conduction_band_eV": {"HSE06": 0.77, "screened hybrid": 1.31, "r²SCAN+rVV10": 0.86, "rev-vdW-DF2": 0.36, "r²SCAN+rVV10 with spin–orbit coupling": 0.86}, "notes_on_the_results": {"caution": ["At the charge +1 the same atoms were 0.2 eV lower as another defect, in r²SCAN+rVV10's rough search, which isn't counted. At the charge 0 the same atoms were 0.2 eV lower as another defect, in HSE06, which isn't counted."]}}, {"transition": "(0/-1)", "caution": "Some of these results are doubtful; see the notes after them.", "from_the_vacuum_eV": {"HSE06": -4.73, "screened hybrid": -4.77, "r²SCAN+rVV10": -4.73, "rev-vdW-DF2": -4.81, "r²SCAN+rVV10 with spin–orbit coupling": -4.72}, "above_the_valence_band_eV": {"HSE06": 1.71, "screened hybrid": 2.18, "r²SCAN+rVV10": 1.54, "rev-vdW-DF2": 1.35, "r²SCAN+rVV10 with spin–orbit coupling": 1.52}, "below_the_conduction_band_eV": {"HSE06": 0.56, "screened hybrid": 1.0, "r²SCAN+rVV10": 0.53, "rev-vdW-DF2": 0.12, "r²SCAN+rVV10 with spin–orbit coupling": 0.53}, "notes_on_the_results": {"caution": ["At the charge 0 the same atoms were 0.2 eV lower as another defect, in HSE06, which isn't counted. At the charge -1 the same atoms were 0.5 eV lower as another defect, in r²SCAN+rVV10's rough search, which isn't counted."]}}], "agreement_of_the_methods": "HSE06, r²SCAN+rVV10 and rev-vdW-DF2 agree on the sign of the formation energy from the elements, and span 0.28 eV, or 10% of the largest. HSE06, screened hybrid, r²SCAN+rVV10 and rev-vdW-DF2 agree on its charge at mid-gap. From the vacuum, the 4 functionals' (+1/0) levels span 0.13 eV, or 6% of HSE06's gap. From the vacuum, the 4 functionals' (0/-1) levels span 0.08 eV, or 4% of HSE06's gap.", "states": [{"charge": 1, "method": "HSE06", "net_spin_μB": 0, "structure": "One As lies 0.16 Å inwards and 0.05 Å sideways from a site of In, with 2 Se at 2.41 Å and 1 In at 2.70 Å. From it, that site's other neighbours are 1 Se at 3.72 Å. One H lies 0.22 Å beyond the sheet's outer plane of atoms, leaning from its nearest atom, with 1 Se at 1.48 Å. The sheet bends by 0.2 Å across the cell. The As and the H are 2.37 Å apart.", "Bader_charges_e": ["As +0.09", "H -0.04"], "one_electron_levels_in_the_gap_eV": {"HSE06": [], "r²SCAN+rVV10 with spin–orbit coupling": ["1.91 (×2): empty"]}, "charge_correction_eV": 0.69, "nearest_atoms": ["As 0.71 0.41 1.19", "H -0.71 -0.41 2.90", "Se -1.94 -1.12 3.30", "Se 0.80 2.55 2.30", "Se 2.61 -0.58 2.30", "In 0.89 0.52 -1.50", "In -1.47 -3.18 1.63", "In -3.49 0.32 1.63", "In -1.41 3.84 1.33", "In 2.62 -3.14 1.33", "Se -3.34 2.72 2.74", "Se 0.68 -4.25 2.74"], "next_states_found": [{"higher_by_eV": {"HSE06": 0.1}, "net_spin_μB": 0, "structure": "One As lies 0.63 Å inwards and 1.29 Å sideways from a site of In, with 2 Se at 2.42 Å and 1 In at 2.66 Å. From it, that site's other neighbours are 1 Se at 4.06 Å. One H lies 1.09 Å beyond the sheet's outer plane of atoms, leaning from its nearest atom, with 1 Se at 1.47 Å. The As and the H are 5.43 Å apart."}]}, {"charge": 0, "method": "HSE06", "net_spin_μB": 1, "structure": "One As lies 0.34 Å inwards and 0.48 Å sideways from a site of In, with 1 Se at 2.40 Å and 1 In at 2.62 Å. From it, that site's other neighbours are 2 Se at 3.07 and 3.62 Å. One H lies 0.49 Å beyond the sheet's outer plane of atoms, leaning from its nearest atom, with 1 Se at 1.47 Å. The sheet bends by 0.2 Å across the cell. The As and the H are 2.55 Å apart.", "largest_moments_μB": ["As 0.48", "Se 0.26"], "Bader_charges_e": ["As -0.13", "H -0.05"], "one_electron_levels_in_the_gap_eV": {"HSE06": ["0.04: up, filled, 66% on Se, 34% on In", "0.85: up, filled, 45% on Se, 39% on As, 15% on In", "0.03: down, filled, 60% on Se, 30% on In, 10% on As", "0.06: down, filled, 65% on Se, 33% on In", "2.14: down, empty, 40% on Se, 35% on As, 24% on In"], "r²SCAN+rVV10 with spin–orbit coupling": ["0.05 (×3): filled", "0.85: filled", "1.71: empty"]}, "nearest_atoms": ["As 0.69 0.09 1.02", "H -0.69 -0.09 3.16", "Se -1.90 -0.90 3.35", "Se 2.67 -0.49 2.26", "Se 0.77 2.76 2.55", "In 0.97 0.55 -1.54", "In -3.39 0.54 1.62", "In -1.28 -2.84 1.56", "In 2.76 -2.96 1.28", "In -1.22 4.02 1.48", "In 2.71 4.03 1.38", "Se -3.30 2.92 2.75"], "next_states_found": [{"higher_by_eV": {"HSE06": 0.11}, "net_spin_μB": 1, "structure": "One As lies 0.45 Å inwards and 1.03 Å sideways from a site of In, with 2 Se at 2.44 and 2.81 Å and 1 In at 2.65 Å. From it, that site's other neighbours are 1 Se at 3.80 Å. One H lies 1.06 Å beyond the sheet's outer plane of atoms, leaning from its nearest atom, with 1 Se at 1.47 Å. The As and the H are 5.23 Å apart."}]}, {"charge": -1, "method": "HSE06", "net_spin_μB": 0, "structure": "One As lies 0.38 Å inwards and 0.64 Å sideways from a site of In, with 1 Se at 2.42 Å and 2 In at 2.60 and 2.82 Å. From it, that site's other neighbours are 2 Se at 3.52 and 3.75 Å. One H lies 0.65 Å beyond the sheet's outer plane of atoms, leaning from its nearest atom, with 1 Se at 1.47 Å. The sheet bends by 0.2 Å across the cell. The As and the H are 2.71 Å apart.", "Bader_charges_e": ["As -0.32", "H -0.05"], "one_electron_levels_in_the_gap_eV": {"HSE06": ["0.05: filled, 65% on Se, 34% on In", "0.14: filled, 61% on Se, 29% on In, 9% on As", "0.22: filled, 68% on Se, 25% on In, 7% on As", "0.82: filled, 44% on Se, 32% on As, 23% on In"], "r²SCAN+rVV10 with spin–orbit coupling": ["0.05 (×2): filled", "0.16 (×2): filled", "0.29 (×2): filled", "0.89 (×2): filled"]}, "charge_correction_eV": 0.67, "nearest_atoms": ["As 0.68 -0.07 1.02", "H -0.68 0.07 3.36", "Se -1.78 -0.92 3.39", "Se 2.70 -0.57 2.26", "In 1.01 0.32 -1.53", "In -0.75 -2.48 1.34", "Se 0.91 3.05 3.08", "In -3.23 0.50 1.64", "In 2.95 -3.01 1.25", "Se -3.20 2.87 2.80", "In -1.01 3.97 1.69", "In 2.76 4.00 1.61", "In 4.87 0.61 1.23"], "next_states_found": [{"higher_by_eV": {"HSE06": 0.1}, "net_spin_μB": 0, "structure": "One As lies 1.14 Å outwards from a site of In, with 1 H at 1.53 Å and 3 Se at 2.63 Å. From it, that site's other neighbours are 1 In at 3.54 Å. One H lies 1.42 Å beyond the sheet's outer plane of atoms, in line with a site of In along the normal, with 1 As at 1.53 Å. The As and the H are 1.53 Å apart."}, {"higher_by_eV": {"HSE06": 0.16}, "net_spin_μB": 0, "structure": "One As lies 0.34 Å inwards and 0.53 Å sideways from a site of In, with 1 Se at 2.44 Å and 2 In at 2.60 and 3.12 Å. From it, that site's other neighbours are 2 Se at 3.40 and 3.47 Å. One H lies 1.07 Å beyond the sheet's outer plane of atoms, leaning from its nearest atom, with 1 Se at 1.48 Å. The sheet bends by 0.2 Å across the cell. The As and the H are 4.94 Å apart."}]}], "lowest_neutral_shapes_of_the_search": [{"method": "r²SCAN+rVV10, roughly, in the small cell", "above_the_lowest_eV": 0.0, "net_spin_μB": 1, "structure": "One As lies 0.32 Å inwards and 0.47 Å sideways from a site of In, with 1 Se at 2.42 Å and 1 In at 2.62 Å. From it, that site's other neighbours are 2 Se at 3.10 and 3.57 Å. One H lies 0.65 Å beyond the sheet's outer plane of atoms, leaning from its nearest atom, with 1 Se at 1.47 Å. The As and the H are 2.62 Å apart."}, {"method": "r²SCAN+rVV10, roughly, in the small cell", "above_the_lowest_eV": 0.03, "net_spin_μB": 1, "structure": "One As lies 0.44 Å inwards and 1.07 Å sideways from a site of In, with 2 Se at 2.44 and 2.82 Å and 1 In at 2.64 Å. From it, that site's other neighbours are 1 Se at 3.58 Å. One H lies 1.08 Å beyond the sheet's outer plane of atoms, leaning from its nearest atom, with 1 Se at 1.48 Å. The As and the H are 4.96 Å apart."}, {"method": "r²SCAN+rVV10, roughly, in the small cell", "above_the_lowest_eV": 0.18, "net_spin_μB": 1, "structure": "One As lies 0.93 Å outwards and 0.26 Å sideways from a site of In, with 1 H at 1.51 Å and 3 Se at 2.52 and 2.65 (×2) Å. From it, that site's other neighbours are 1 In at 3.74 Å. One H lies 2.43 Å outwards and 0.44 Å sideways from a site of In, with 1 As at 1.51 Å. The As and the H are 1.51 Å apart."}, {"method": "r²SCAN+rVV10, roughly, in the small cell", "above_the_lowest_eV": 0.88, "net_spin_μB": 1, "structure": "One As lies 0.32 Å inwards and 0.37 Å sideways from a site of In, with 1 Se at 2.42 Å and 1 In at 2.65 Å. From it, that site's other neighbours are 2 Se at 3.00 and 3.06 Å. One H lies 1.09 Å beyond the sheet's outer plane of atoms, in line with a site of Se along the normal, with 1 Se at 1.47 Å. The sheet bends by 0.2 Å across the cell. The As and the H are 5.16 Å apart."}], "the_same_neutral_atoms_as_another_defect": {"lower_by_eV": {"HSE06": 0.18, "r²SCAN+rVV10": 0.21}, "method": "HSE06", "net_spin_μB": 1, "structure": "One As lies 0.24 Å inwards and 0.53 Å sideways from a site of In, with 1 H at 1.56 Å, 2 Se at 2.45 and 2.62 Å and 1 In at 2.80 Å. From it, that site's other neighbours are 1 Se at 3.21 Å. One H lies 0.58 Å from the sheet's middle plane, leaning from its nearest atom, with 1 As at 1.56 Å. The As and the H are 1.56 Å apart."}, "run_times": ["r²SCAN+rVV10 single point in our DFT code (36 atoms): 12 s on 4 vCPUs (AMD EPYC).", "r²SCAN+rVV10 rough relaxations of the search, up to eight in turn, in our DFT code, 20 runs (37 atoms): 77 to 5,796 s each on 4 vCPUs (AMD EPYC 9755).", "relaxations with a learned potential, and not DFT (37 atoms): 5 s on one shared H100.", "r²SCAN+rVV10 single point in our DFT code, 4 runs (144 to 145 atoms): 93 to 225 s each on 16 vCPUs (AMD EPYC, AMD EPYC 9755).", "r²SCAN+rVV10 relaxation in our DFT code, in which at least one calculation stopped for want of memory, 13 runs (145 atoms): 164 to 671 s each on 16 vCPUs (AMD EPYC 9755, Intel Xeon 6975P-C).", "r²SCAN+rVV10 relaxation in our DFT code, 13 runs (145 atoms): 24 to 52 s each on one H100.", "r²SCAN+rVV10 relaxation in our DFT code, 5 runs (145 atoms): 419 to 758 s each on 16 vCPUs (AMD EPYC 9755).", "HSE06 single point in our DFT code (144 atoms): 19 s on one H100.", "HSE06 relaxation in our DFT code, 14 runs (145 atoms): 21 to 72 s each on one H100.", "r²SCAN+rVV10 search for a lower electronic state in our DFT code, in which at least one calculation stopped for want of memory, 5 runs (145 atoms): 221 to 495 s each on 16 vCPUs (AMD EPYC 9755).", "r²SCAN+rVV10 search for a lower electronic state in our DFT code, 5 runs (145 atoms): 19 to 25 s each on one H100.", "HSE06 search for a lower electronic state in our DFT code, 6 runs (145 atoms): 73 to 96 s each on one H100.", "screened hybrid single point in our DFT code (144 atoms): 60 s on one H200.", "screened hybrid single point with a search for a lower electronic state in our DFT code, 3 runs (145 atoms): 106 to 260 s each on one H100.", "rev-vdW-DF2 single point in our DFT code (144 atoms): 96 s on 16 vCPUs (AMD EPYC).", "rev-vdW-DF2 relaxation with a search for a lower electronic state in our DFT code, 3 runs (145 atoms): 407 to 1,449 s each on 16 vCPUs (AMD EPYC 9755).", "r²SCAN+rVV10 spin–orbit single point in our DFT code (144 atoms): 19 s on one H200.", "r²SCAN+rVV10 spin–orbit single point with a search for a lower electronic state in our DFT code, 3 runs (145 atoms): 21 to 78 s each on one H100.", "r²SCAN+rVV10 single point in our DFT code, in which at least one calculation stopped for want of memory (145 atoms): 275 s on 16 vCPUs (AMD EPYC 9755).", "r²SCAN+rVV10 single point in our DFT code (145 atoms): 21 s on one H100."]}